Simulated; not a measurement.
{"formula": "Sb2Se3", "space_group": "Pnma", "property": "surface energy and band edges", "of": {"face": "(0 0 1)", "termination": "Se, with Sb at 0.24 Å beneath it as cut"}, "method": {"name": "r²SCAN+rVV10 on a slab, with HSE06 for the band edges that are marked so", "program": "dft", "known_error": "In our tests on ten faces, ionisation energies were on average 0.4 eV off in HSE06 and 0.8 in r²SCAN, and up to 1.1 and 1.7 too low (MgO), and seven faces' affinities 0.3 and 0.4 eV off on average, and up to 0.9 and 1.2; the surface energy is untested."}, "notes": ["Layers, chains or molecules can stay where the learned potential left them, with forces under the limit, so the outer atoms' moves are unsure.", "The cut breaks no bond between nearest neighbours.", "The slab is bare and stoichiometric. A learned potential (PET-OMat) chose its cut and starting positions, from which r²SCAN+rVV10 relaxed it, with its middle held. A reconstruction may have been missed.", "The values leave out spin–orbit coupling.", "The remaining notes are on the crystal's structure and ground state.", "A crystal with this formula and space group has been made, but this one began from another, predicted structure, and needn't have the same arrangement of atoms.", "Without spin–orbit coupling, a narrow gap in r²SCAN+rVV10 of a compound of Sb, Te, Hg or Tl can be too wide as well as too narrow."], "caution": "The crystal's structure or ground state is in some doubt; see the notes after the results.", "structure": {"cell": {"a": 12.557, "b": 3.818, "c": 12.446}, "sites": [["Sb", "4c", 0.0339, 0.25, 0.2383], ["Sb", "4c", 0.2453, 0.25, 0.442], ["Se", "4c", 0.1109, 0.25, 0.961], ["Se", "4c", 0.2403, 0.25, 0.2336], ["Se", "4c", 0.485, 0.25, 0.8837]], "relaxed_in": "r²SCAN+rVV10", "starting_structure": "a calculated one from the Alexandria database", "slab": {"atoms": 40, "thickness_A": 24.9, "surface_cell": {"a": 3.82, "b": 12.56, "gamma": 90.0}}}, "values": {"surface_energy_J_per_m2": 0.19, "ionisation_energy_eV": 5.15, "electron_affinity_eV": 4.54, "ionisation_energy_hse06_eV": 5.3, "electron_affinity_hse06_eV": 4.41, "gap_at_face_eV": 0.61, "tensile_surface_stress_averaged_over_directions_N_per_m": 0.3, "outer_atoms_move_out_from_slab_middle_A": {"Se": 0.05}}, "measured": ["Measured on Sb2Se3 (Pnma): electron affinity 4.15 eV.", "Measured on Sb2Se3 (orthorhombic, Pbnm setting, Pnma): ionisation energy 5.13 eV ((100) face, XPS valence band edge and secondary electron cut-off)."], "ground_state": {"method": "r²SCAN+rVV10", "program": "dft", "energy_above_hull_meV_per_atom": 67, "magnetic_order": "none"}, "notes_on_the_results": {"notes": ["The remaining notes are on the crystal's structure and ground state.", "The crystal lies 67 meV per atom above another structure of this formula, a measured one (COD 1537807) in space group Pnma too but with its atoms arranged differently."]}, "run_times": {"this_property": ["The learned potential PET-OMat, first guess at the structure, which DFT may not use (20 atoms): 12 s on 4 vCPUs (AMD EPYC).", "The learned potential PET-OMat, screening and relaxations of candidate slabs, 3 runs (at most 128 atoms): from 55 s (1 face) to 9.5 min (13 faces) on 16 vCPUs (AMD EPYC), summing to 12 min.", "r²SCAN+rVV10 relaxation in a fixed cell, 6 runs (12 k-points, cell with vacuum): from 18 s (20 atoms, 5 steps) to 76 s (60 atoms, 7 steps) on 16 vCPUs, summing to 4.0 min.", "r²SCAN+rVV10 single point, 10 runs: from 10 s (20 atoms, 72 k-points) to 75 s (60 atoms, 16 k-points, cell with vacuum) on 16 vCPUs, summing to 3.8 min.", "r²SCAN+rVV10 single point, 2 runs (20 atoms, 10 k-points, cell with vacuum): 18 to 25 s each on 4 vCPUs (AMD EPYC).", "r²SCAN+rVV10 single point with band energies, 3 runs (bands at 21 k-points, cell with vacuum): from 44 s (40 atoms, 24 k-points) to 1.9 min (60 atoms, 16 k-points) on 16 vCPUs (AMD EPYC), summing to 3.4 min.", "r²SCAN+rVV10 single point with band energies (20 atoms, 32 k-points, bands at 1 k-point): 19 s on 4 vCPUs (AMD EPYC).", "HSE06 single point with band energies (20 atoms, 32 k-points, bands at 1 k-point): 41 s on 32 vCPUs (AMD EPYC).", "HSE06 single point, 3 runs (cell with vacuum): from 49 s (20 atoms, 10 k-points) to 2.3 min (40 atoms, 5 k-points) on 16 vCPUs (AMD EPYC), summing to 4.0 min.", "Together these used 7.7 vCPU-hours.", "These runs were for 3 cuts of its faces together."]}}